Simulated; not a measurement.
{"formula": "NaAgTcF6", "space_group": "P-31c", "property": "effective masses", "method": {"name": "r²SCAN without spin–orbit coupling or phonons, as the bare bands' conductivity masses, averaged over each edge's carriers at 300 K", "program": "The DFT code and BoltzTraP2 26.3.1"}, "notes": ["A carrier's mass is the harmonic mean over directions.", "The distance to the next band is the least at one k-point, among the states within 0.1 eV of the edge.", "The masses are averaged over magnetic domains.", "The moments are held in their order, which a real crystal may have lost at 300 K. Another order, even of nearly the same energy, can halve or double a heavy mass.", "The remaining notes are on the crystal's structure and ground state.", "r²SCAN can choose the wrong magnetic order, or give one to a crystal that really has none."], "caution": "Some of these results are doubtful; see the notes after them.", "structure": {"cell": {"a": 5.703, "c": 9.475}, "sites": [["Na", "2c", "1/3", "2/3", 0.25], ["Ag", "2b", 0, 0, 0], ["Tc", "2d", "2/3", "1/3", 0.25], ["F", "12i", 0.0452, 0.3855, 0.6367]], "relaxed_in": "r²SCAN", "starting_structure": "a calculated one from the Alexandria database"}, "values": {"electron_mass_mₑ": 31, "electron_masses_by_direction_mₑ": {"in the ab plane": 43, "along c": 20}, "electron_density_of_states_mass_mₑ": 15, "effective_density_of_conduction_states_at_300_K_per_cm3": 1.4e+21, "distance_to_the_next_conduction_band_of_its_spin_eV": 0.0, "hole_mass_mₑ": 16, "hole_masses_by_direction_mₑ": {"in the ab plane": 19, "along c": 12}, "hole_density_of_states_mass_mₑ": 15, "effective_density_of_valence_states_at_300_K_per_cm3": 1.5e+21, "distance_to_the_next_valence_band_of_its_spin_eV": 0.0}, "ground_state": {"method": "r²SCAN", "program": "dft", "energy_above_hull_meV_per_atom": 13, "magnetic_order": "antiferromagnetic", "kind_of_order_is_decided_in_this_method": false}, "notes_on_the_results": {"notes": ["The magnetic cell is twice as large as the crystal's primitive cell. That folds the bands, so the next band can be the same one, brought from another wavevector.", "The remaining notes are on the crystal's structure and ground state.", "The magnetic order is undecided, since the lowest states are too close to rank with confidence.", "The gap depends on the order: in r²SCAN and on the same k-points, another state, with a net moment of 3.0 μB per formula unit, has a gap that is 0.17 eV narrower.", "Without a U, the gap in r²SCAN of a compound with moments on an open d shell can be several times too narrow."], "on_the_method": {"known_error": "We have no test on magnets or on bands as narrow as its electrons' and holes', whose masses depend strongly on the functional, and whose real carriers often hop as small polarons."}}, "run_times": {"this_property": ["r²SCAN single point with band energies, 7 runs (36 atoms, 96 k-points, spin-polarised): from 29 s (bands at 32 k-points) to 3.9 min (bands at 217 k-points) on 16 vCPUs, summing to 18 min.", "BoltzTraP2, band interpolation and Boltzmann transport (36 atoms, 34 bands, 474 irreducible k-points): 8 s on 4 vCPUs (Intel Xeon).", "Together these used 4.7 vCPU-hours."]}}